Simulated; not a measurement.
{"series": "The ions of MCl2(OMe)2, in the gas", "what_changes": "the central atom, M", "about": "These values are gathered from the members' own records, and the series may have further members that aren't given here. A pair of members is compared in the methods that have both. The methods disagree on it if two put it in opposite orders, each by more than any stated margin, and it's otherwise too close to tell if one is within that margin. Signs are counted likewise. A percentage is null where the mean size is within the margin. Agreement between methods doesn't show that they're right.", "quantities": [{"quantity": "the vertical ionisation energy, in eV", "methods_and_checks": ["Single points in PySCF, in a triple-zeta basis with diffuse functions (quadruple zeta for CCSD(T)), on ωB97X-D3(BJ) structures, with a shared spin–orbit shift and, unless the value is vertical, zero-point energy. A member may never have been made. The check that follows covers only the members that are marked as within it. On 24 measured vertical ionisation energies of transition metals' compounds (d⁰ and d¹⁰ halides and oxides, metallocenes and two carbonyls), ωB97M-V is off by a mean of 0.22 eV (2.3%), which passes the limit of 5% that was set beforehand, as do its trends."], "members": [{"member": "TiCl2(OMe)2", "ωB97M-V": 10.76, "PBE0-D3(BJ)": 10.31, "r²SCAN-D4": 9.96, "B2GP-PLYP-D3(BJ)": 10.79, "CCSD(T)": 10.8}, {"member": "ZrCl2(OMe)2", "ωB97M-V": 10.78, "PBE0-D3(BJ)": 10.23, "r²SCAN-D4": 9.83, "B2GP-PLYP-D3(BJ)": 10.72, "CCSD(T)": 10.88}, {"member": "HfCl2(OMe)2", "ωB97M-V": 10.73, "PBE0-D3(BJ)": 10.19, "r²SCAN-D4": 9.79, "B2GP-PLYP-D3(BJ)": 10.67, "CCSD(T)": 10.86}], "agreement": {"margin": 0.05, "all methods": {"on_each_member's_sign": {"agree": 3, "disagree": 0}, "on_each_pair's_order": {"agree": 0, "disagree": 2, "too_close_to_tell": 1}}, "PBE0-D3(BJ) against ωB97M-V": {"on_each_member's_sign": {"agree": 3, "disagree": 0}, "on_each_pair's_order": {"agree": 0, "disagree": 0, "too_close_to_tell": 3}, "mean_difference": -0.513, "mean_absolute_difference_as_percent_of_the_mean_size": 4.8, "mean_absolute_difference_in_changes_between_members_as_percent_of_their_mean_size": null}, "r²SCAN-D4 against ωB97M-V": {"on_each_member's_sign": {"agree": 3, "disagree": 0}, "on_each_pair's_order": {"agree": 0, "disagree": 0, "too_close_to_tell": 3}, "mean_difference": -0.897, "mean_absolute_difference_as_percent_of_the_mean_size": 8.3, "mean_absolute_difference_in_changes_between_members_as_percent_of_their_mean_size": null}, "B2GP-PLYP-D3(BJ) against ωB97M-V": {"on_each_member's_sign": {"agree": 3, "disagree": 0}, "on_each_pair's_order": {"agree": 0, "disagree": 0, "too_close_to_tell": 3}, "mean_difference": -0.03, "mean_absolute_difference_as_percent_of_the_mean_size": 0.5, "mean_absolute_difference_in_changes_between_members_as_percent_of_their_mean_size": null}, "CCSD(T) against ωB97M-V": {"on_each_member's_sign": {"agree": 3, "disagree": 0}, "on_each_pair's_order": {"agree": 0, "disagree": 0, "too_close_to_tell": 3}, "mean_difference": 0.09, "mean_absolute_difference_as_percent_of_the_mean_size": 0.8, "mean_absolute_difference_in_changes_between_members_as_percent_of_their_mean_size": null}}}, {"quantity": "the adiabatic ionisation energy, in eV", "methods_and_checks": ["Single points in PySCF, in a triple-zeta basis with diffuse functions (quadruple zeta for CCSD(T)), on ωB97X-D3(BJ) structures, with a shared spin–orbit shift and, unless the value is vertical, zero-point energy. A member may never have been made. Each ion has the lowest form that any start reached. Other isomers weren't searched for, and may lie lower. The check that follows covers only the members that are marked as within it. On 23 measured adiabatic ionisation energies of transition metals' compounds (small oxides, carbonyls, Cp compounds and three monofluorides), ωB97M-V is off by a mean of 0.22 eV (2.9%), which passes the limit of 5% that was set beforehand, as do its trends."], "members": [{"member": "TiCl2(OMe)2", "ωB97M-V": 9.98, "PBE0-D3(BJ)": 9.82, "r²SCAN-D4": 9.69, "B2GP-PLYP-D3(BJ)": 10.01, "CCSD(T)": 10.12}, {"member": "ZrCl2(OMe)2", "ωB97M-V": 9.99, "PBE0-D3(BJ)": 9.81, "r²SCAN-D4": 9.68, "B2GP-PLYP-D3(BJ)": 10.08, "CCSD(T)": 10.16}, {"member": "HfCl2(OMe)2", "ωB97M-V": 10.08, "PBE0-D3(BJ)": 9.9, "r²SCAN-D4": 9.76, "B2GP-PLYP-D3(BJ)": 10.18, "CCSD(T)": 10.25}], "agreement": {"margin": 0.05, "all methods": {"on_each_member's_sign": {"agree": 3, "disagree": 0}, "on_each_pair's_order": {"agree": 2, "disagree": 0, "too_close_to_tell": 1}}, "PBE0-D3(BJ) against ωB97M-V": {"on_each_member's_sign": {"agree": 3, "disagree": 0}, "on_each_pair's_order": {"agree": 2, "disagree": 0, "too_close_to_tell": 1}, "mean_difference": -0.173, "mean_absolute_difference_as_percent_of_the_mean_size": 1.7, "mean_absolute_difference_in_changes_between_members_as_percent_of_their_mean_size": 20.0}, "r²SCAN-D4 against ωB97M-V": {"on_each_member's_sign": {"agree": 3, "disagree": 0}, "on_each_pair's_order": {"agree": 2, "disagree": 0, "too_close_to_tell": 1}, "mean_difference": -0.307, "mean_absolute_difference_as_percent_of_the_mean_size": 3.1, "mean_absolute_difference_in_changes_between_members_as_percent_of_their_mean_size": 30.0}, "B2GP-PLYP-D3(BJ) against ωB97M-V": {"on_each_member's_sign": {"agree": 3, "disagree": 0}, "on_each_pair's_order": {"agree": 2, "disagree": 0, "too_close_to_tell": 1}, "mean_difference": 0.0733, "mean_absolute_difference_as_percent_of_the_mean_size": 0.7, "mean_absolute_difference_in_changes_between_members_as_percent_of_their_mean_size": 70.0}, "CCSD(T) against ωB97M-V": {"on_each_member's_sign": {"agree": 3, "disagree": 0}, "on_each_pair's_order": {"agree": 2, "disagree": 0, "too_close_to_tell": 1}, "mean_difference": 0.16, "mean_absolute_difference_as_percent_of_the_mean_size": 1.6, "mean_absolute_difference_in_changes_between_members_as_percent_of_their_mean_size": 30.0}}}, {"quantity": "the adiabatic electron affinity, in eV", "methods_and_checks": ["Single points in PySCF, in a triple-zeta basis with diffuse functions (quadruple zeta for CCSD(T)), on ωB97X-D3(BJ) structures, with a shared spin–orbit shift and, unless the value is vertical, zero-point energy. A member may never have been made. Each ion has the lowest form that any start reached. Other isomers weren't searched for, and may lie lower. The check that follows covers only the members that are marked as within it. On 36 measured adiabatic electron affinities of transition metals' compounds (mostly oxides and carbonyls, with only two halides), ωB97M-V is off by a mean of 0.20 eV (9.8%), which passes the limit of 12% that was set beforehand, as do its trends."], "members": [{"member": "TiCl2(OMe)2", "note": "ωB97M-V is 0.36 eV from CCSD(T) for this value, so the main value is unsure.", "ωB97M-V": 1.83, "PBE0-D3(BJ)": 1.59, "r²SCAN-D4": 1.24, "B2GP-PLYP-D3(BJ)": 1.42, "CCSD(T)": 1.47}, {"member": "ZrCl2(OMe)2", "ωB97M-V": 0.48, "PBE0-D3(BJ)": 0.44, "r²SCAN-D4": 0.49, "B2GP-PLYP-D3(BJ)": 0.35, "CCSD(T)": 0.41}, {"member": "HfCl2(OMe)2", "ωB97M-V": 0.13, "PBE0-D3(BJ)": 0.13, "r²SCAN-D4": 0.19, "B2GP-PLYP-D3(BJ)": 0.05, "CCSD(T)": 0.13}], "agreement": {"margin": 0.05, "all methods": {"on_each_member's_sign": {"agree": 2, "disagree": 0, "too_close_to_tell": 1}, "on_each_pair's_order": {"agree": 3, "disagree": 0}}, "PBE0-D3(BJ) against ωB97M-V": {"on_each_member's_sign": {"agree": 3, "disagree": 0}, "on_each_pair's_order": {"agree": 3, "disagree": 0}, "mean_difference": -0.0933, "mean_absolute_difference_as_percent_of_the_mean_size": 11.5, "mean_absolute_difference_in_changes_between_members_as_percent_of_their_mean_size": 14.1}, "r²SCAN-D4 against ωB97M-V": {"on_each_member's_sign": {"agree": 3, "disagree": 0}, "on_each_pair's_order": {"agree": 3, "disagree": 0}, "mean_difference": -0.173, "mean_absolute_difference_as_percent_of_the_mean_size": 27.0, "mean_absolute_difference_in_changes_between_members_as_percent_of_their_mean_size": 38.2}, "B2GP-PLYP-D3(BJ) against ωB97M-V": {"on_each_member's_sign": {"agree": 2, "disagree": 0, "too_close_to_tell": 1}, "on_each_pair's_order": {"agree": 3, "disagree": 0}, "mean_difference": -0.207, "mean_absolute_difference_as_percent_of_the_mean_size": 25.4, "mean_absolute_difference_in_changes_between_members_as_percent_of_their_mean_size": 19.4}, "CCSD(T) against ωB97M-V": {"on_each_member's_sign": {"agree": 3, "disagree": 0}, "on_each_pair's_order": {"agree": 3, "disagree": 0}, "mean_difference": -0.143, "mean_absolute_difference_as_percent_of_the_mean_size": 17.6, "mean_absolute_difference_in_changes_between_members_as_percent_of_their_mean_size": 21.2}}}, {"quantity": "the peak of the total cross section for ionisation by electrons, in Å²", "methods_and_checks": ["The binary-encounter-Bethe (BEB) model, on PySCF's Hartree–Fock orbitals with its threshold moved to DFT's ionisation energy, or on G₀W₀'s levels from ωB97X-D3(BJ). Both have core potentials beyond Ne. On 1 measured peak cross section of a transition metal's compound, BEB on Hartree–Fock's levels is off by 0.30 Å² (2.0%), but that is too few to judge."], "members": [{"member": "TiCl2(OMe)2", "BEB on Hartree–Fock's levels": 17.0, "BEB on G₀W₀'s levels": 19.8}, {"member": "ZrCl2(OMe)2", "BEB on Hartree–Fock's levels": 17.9, "BEB on G₀W₀'s levels": 20.6}, {"member": "HfCl2(OMe)2", "BEB on Hartree–Fock's levels": 17.8, "BEB on G₀W₀'s levels": 20.4}], "agreement": {"BEB on G₀W₀'s levels against BEB on Hartree–Fock's levels": {"on_each_member's_sign": {"agree": 3, "disagree": 0}, "on_each_pair's_order": {"agree": 3, "disagree": 0}, "mean_difference": 2.7, "mean_absolute_difference_as_percent_of_the_mean_size": 15.4, "mean_absolute_difference_in_changes_between_members_as_percent_of_their_mean_size": 22.2}}}, {"quantity": "the mean static electronic polarisability, in Å³", "methods_and_checks": ["ωB97M-V without its VV10 term, in PySCF, with all electrons in x2c-TZVPPall and diffuse functions. The polarisability is the electronic part alone, from the dipole in small static fields. The check that follows covers only the members that are marked as within it. On 16 measured polarisabilities (of hydrides, halides, three metallocenes and OsO4), ωB97M-V is off by a mean of 0.31 Å³ (3.6%), which passes the limit of 6% that was set beforehand, as do its trends."], "members": [{"member": "TiCl2(OMe)2", "ωB97M-V": 15.3}, {"member": "ZrCl2(OMe)2", "ωB97M-V": 15.7}, {"member": "HfCl2(OMe)2", "ωB97M-V": 15.3}]}]}